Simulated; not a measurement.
{"material": "amorphous Y₀.₆Nb₀.₄O₁.₉ on GaAs", "family": "amorphous insulators on silicon, germanium and other cubic channels", "design": {"channel": "GaAs", "host": "Y", "guest": "Nb", "share": 0.4, "nitrogen": 0}, "what": "one periodic stack of amorphous Y₀.₆Nb₀.₄O₁.₉ and GaAs(001), with two interfaces", "formula": "Ga48Nb17Y25As40O92", "method": "A stack is periodic, with two abrupt interfaces on GaAs(001), and has no native oxide, interlayer, hydrogen or fixed charge. Both of the channel's faces end in Ga. The insulator has just enough extra anions to take the electrons of the faces' cut bonds. The insulator was melted and quenched between the faces by the learned potential PET-MAD, with every mass set to 25 u, under restraints that keep the channel whole, its back bonds free of anions, the anions apart and the film unpolarised. Then r²SCAN relaxed it for up to about eight steps at one k-point, with the channel's inner planes held, and lined up the two sides by the potentials at their atoms. The insulator's edges are medians over 6 cells of the glass alone, which PET-MAD quenched and r²SCAN relaxed. They are from PBE0 with 1/ε∞ of exact exchange, in one snapshot of PET-MAD's zero-point and 300 K vibrations. The channel's edges are HSE06's at r²SCAN's lattice, with the valence edge raised as spin–orbit coupling raises r²SCAN's. The code is our DFT code, but for the channel's lattice and spin–orbit shift and the glass's ε∞, which are VASP's.", "check_against_measurements": {"summary": "This method failed its check, against internal photoemission from one group on 12 channels and photoemission from seven groups on silicon. Between channels, a change in the insulator's conduction edge over the channel's valence edge was 0.68 eV off (root mean square), where 0.5 was allowed and predicting no change gives 0.70. A change of insulator was 0.69 eV off for electrons, against 0.64, and 0.87 for holes, against 0.92. Without silica, both were about twice as far off as predicting no change. Against internal photoemission, the conduction edges of insulators other than silica lay 0.5 eV too low on silicon, on average, and 0.5 eV too high on germanium. Barriers for holes were 0.7 eV too high on average, and Al₂O₃'s and HfO₂'s on silicon 0.9 to 2.3 eV too high. Nine of the alloy channels weren't compared, SiGe among them. The channel's gap, which the barrier for electrons subtracts, is unchecked, as are the density, the permittivity and the bonds.", "properties": {}}, "caveats": ["The potential feels no long-range field, and it sets where the ions near the interface end up, and so the interface's dipole. Melting eight pairs again in r²SCAN moved their mean barriers by up to 0.7 eV, and the standard errors leave that out.", "A stack has a gap if r²SCAN gives it over 0.3 eV at its one k-point. The others are averaged in, and the mean is unsound if they are the majority.", "By our own rule, a cell is partly crystallised if its cations' strongest Bragg peak is over half a perfect crystal's. Glassy ones have 0.15 to 0.4 of it, and some lie between.", "The hybrid's gaps of these glasses can miss those of real films by about 2 eV either way. Silica's is 9.9 eV against a measured 8.9 (Afanas'ev and Stesmans, 2000)."], "this_stack": {"electron_barrier_ev": 1.461, "hole_barrier_ev": 2.994, "r2scan_gap_at_one_k_point_ev": 1.722}, "mean_of_all_stacks": {"electron_barrier_ev": 1.422, "hole_barrier_ev": 3.033, "percent_with_a_gap": 100.0}, "partly_crystallised": false, "strongest_bragg_peak_of_the_cations": 0.366, "mean_atom_of_the_channel_faces": {"bonds_to_insulator_anions": 1.938, "bonds_to_insulator_cations": 0.0, "bonds_along_the_face": 0.0, "share_with_under_four_bonds": 0.062}, "largest_force_left_ev_angstrom": 0.11, "quench_ps": 13.8, "structure_from_learned_potential": {"lattice_angstrom": [[11.336, 0.0, 0.0], [0.0, 11.336, 0.0], [0.0, 0.0, 31.477]], "sites_fractional": [["Ga", 0.9978, 0.9727, 0.4698], ["Ga", 0.294, 0.2624, 0.4407], ["Ga", 0.0293, 0.5179, 0.4556], ["Ga", 0.2378, 0.74, 0.4432], ["Ga", 0.528, 0.0212, 0.4422], ["Ga", 0.7477, 0.2272, 0.4508], ["Ga", 0.4908, 0.4752, 0.4496], ["Ga", 0.8007, 0.7641, 0.4512], ["As", 0.1326, 0.3749, 0.4085], ["As", 0.3901, 0.1223, 0.3963], ["As", 0.1244, 0.888, 0.4083], ["As", 0.3864, 0.624, 0.4064], ["As", 0.6385, 0.3752, 0.4048], ["As", 0.8929, 0.1147, 0.413], ["As", 0.6444, 0.8699, 0.4076], ["As", 0.8924, 0.6203, 0.4053], ["Ga", 0.0029, 0.2496, 0.3635], ["Ga", 0.25, 0.0007, 0.3593], ["Ga", 0.0062, 0.7554, 0.3609], ["Ga", 0.2518, 0.5016, 0.3611], ["Ga", 0.5111, 0.2589, 0.3576], ["Ga", 0.7593, 0.0031, 0.3623], ["Ga", 0.5095, 0.7537, 0.3615], ["Ga", 0.7561, 0.5046, 0.3604], ["As", 0.125, 0.125, 0.3151], ["As", 0.375, 0.375, 0.3151], ["As", 0.125, 0.625, 0.3151], ["As", 0.375, 0.875, 0.3151], ["As", 0.625, 0.125, 0.3151], ["As", 0.875, 0.375, 0.3151], ["As", 0.625, 0.625, 0.3151], ["As", 0.875, 0.875, 0.3151], ["Ga", 0.0, 0.0, 0.2701], ["Ga", 0.25, 0.25, 0.2701], ["Ga", 0.0, 0.5, 0.2701], ["Ga", 0.25, 0.75, 0.2701], ["Ga", 0.5, 0.0, 0.2701], ["Ga", 0.75, 0.25, 0.2701], ["Ga", 0.5, 0.5, 0.2701], ["Ga", 0.75, 0.75, 0.2701], ["As", 0.125, 0.375, 0.2251], ["As", 0.375, 0.125, 0.2251], ["As", 0.125, 0.875, 0.2251], ["As", 0.375, 0.625, 0.2251], ["As", 0.625, 0.375, 0.2251], ["As", 0.875, 0.125, 0.2251], ["As", 0.625, 0.875, 0.2251], ["As", 0.875, 0.625, 0.2251], ["Ga", 0.0, 0.25, 0.1801], ["Ga", 0.25, 0.0, 0.1801], ["Ga", 0.0, 0.75, 0.1801], ["Ga", 0.25, 0.5, 0.1801], ["Ga", 0.5, 0.25, 0.1801], ["Ga", 0.75, 0.0, 0.1801], ["Ga", 0.5, 0.75, 0.1801], ["Ga", 0.75, 0.5, 0.1801], ["As", 0.125, 0.125, 0.1351], ["As", 0.375, 0.375, 0.1351], ["As", 0.125, 0.625, 0.1351], ["As", 0.375, 0.875, 0.1351], ["As", 0.625, 0.125, 0.1351], ["As", 0.875, 0.375, 0.1351], ["As", 0.625, 0.625, 0.1351], ["As", 0.875, 0.875, 0.1351], ["Ga", 0.9905, 0.006, 0.0879], ["Ga", 0.249, 0.2543, 0.0905], ["Ga", 0.9912, 0.5053, 0.0906], ["Ga", 0.247, 0.7556, 0.0897], ["Ga", 0.4957, 0.0019, 0.0887], ["Ga", 0.7498, 0.2538, 0.0897], ["Ga", 0.4935, 0.5047, 0.0884], ["Ga", 0.7449, 0.7587, 0.0889], ["As", 0.1171, 0.3777, 0.0487], ["As", 0.3751, 0.135, 0.0411], ["As", 0.1163, 0.8754, 0.0408], ["As", 0.3686, 0.6377, 0.0434], ["As", 0.6246, 0.3783, 0.045], ["As", 0.8752, 0.141, 0.0415], ["As", 0.6223, 0.8867, 0.0421], ["As", 0.8724, 0.6353, 0.044], ["Ga", 0.0231, 0.251, 0.9956], ["Ga", 0.2067, 0.0435, 0.0067], ["Ga", 0.0097, 0.7352, 0.9934], ["Ga", 0.2149, 0.5265, 0.0072], ["Ga", 0.5207, 0.2474, 0.9963], ["Ga", 0.7298, 0.0369, 0.9983], ["Ga", 0.5135, 0.744, 0.9982], ["Ga", 0.7293, 0.5243, 0.0017], ["O", 0.4377, 0.3088, 0.8641], ["O", 0.0961, 0.6021, 0.9768], ["O", 0.5359, 0.7142, 0.5079], ["O", 0.7165, 0.7854, 0.9038], ["O", 0.74, 0.4778, 0.5647], ["O", 0.129, 0.1945, 0.6546], ["O", 0.7144, 0.9753, 0.6651], ["Nb", 0.6608, 0.599, 0.5316], ["Y", 0.619, 0.6111, 0.9132], ["O", 0.487, 0.9758, 0.6414], ["Y", 0.9618, 0.5094, 0.9299], ["O", 0.6812, 0.6829, 0.785], ["Nb", 0.4061, 0.0621, 0.5942], ["O", 0.5382, 0.7168, 0.8552], ["O", 0.9859, 0.3333, 0.7063], ["O", 0.0638, 0.0134, 0.5229], ["Nb", 0.9764, 0.4925, 0.7288], ["O", 0.1668, 0.5637, 0.6053], ["O", 0.9973, 0.3241, 0.9447], ["Y", 0.7353, 0.3298, 0.7265], ["Y", 0.2615, 0.6298, 0.7561], ["Nb", 0.2701, 0.1492, 0.692], ["Y", 0.0936, 0.9647, 0.6054], ["Y", 0.9016, 0.3714, 0.5441], ["O", 0.4204, 0.5451, 0.7207], ["O", 0.2198, 0.5001, 0.8827], ["O", 0.146, 0.6859, 0.8133], ["O", 0.9294, 0.6264, 0.6149], ["O", 0.4623, 0.8979, 0.5712], ["O", 0.4682, 0.7248, 0.6451], ["O", 0.7792, 0.2398, 0.6632], ["O", 0.2371, 0.2653, 0.9007], ["O", 0.1285, 0.473, 0.7607], ["O", 0.4094, 0.3435, 0.4701], ["Y", 0.6288, 0.8372, 0.6274], ["Y", 0.5601, 0.2789, 0.5137], ["Nb", 0.3445, 0.638, 0.621], ["Y", 0.7866, 0.5178, 0.8146], ["Nb", 0.5069, 0.4133, 0.8144], ["O", 0.6051, 0.6153, 0.9848], ["O", 0.1918, 0.0538, 0.8728], ["O", 0.0043, 0.5088, 0.5144], ["O", 0.0997, 0.7817, 0.5834], ["O", 0.9229, 0.8358, 0.7469], ["O", 0.8912, 0.8617, 0.482], ["Y", 0.377, 0.8665, 0.6903], ["Y", 0.6259, 0.6261, 0.7186], ["O", 0.0781, 0.916, 0.7958], ["Nb", 0.421, 0.8209, 0.5209], ["O", 0.6925, 0.0206, 0.8867], ["O", 0.6727, 0.1255, 0.7348], ["O", 0.9241, 0.0092, 0.88], ["O", 0.4486, 0.0844, 0.9006], ["Y", 0.0927, 0.464, 0.8299], ["Y", 0.0885, 0.9349, 0.7201], ["Nb", 0.1458, 0.1677, 0.5279], ["O", 0.2039, 0.282, 0.5665], ["O", 0.9537, 0.762, 0.9384], ["O", 0.2972, 0.3232, 0.6904], ["O", 0.9736, 0.337, 0.6128], ["O", 0.3397, 0.8509, 0.8716], ["O", 0.6328, 0.452, 0.7705], ["O", 0.2655, 0.7882, 0.5002], ["O", 0.412, 0.0704, 0.7162], ["Y", 0.5286, 0.8967, 0.8917], ["O", 0.2407, 0.8247, 0.7383], ["Y", 0.5211, 0.1163, 0.7782], ["O", 0.0283, 0.8444, 0.6592], ["O", 0.4493, 0.9449, 0.4852], ["O", 0.5087, 0.1533, 0.5633], ["Y", 0.3405, 0.6625, 0.863], ["O", 0.8659, 0.0898, 0.7917], ["Nb", 0.793, 0.104, 0.8465], ["O", 0.8207, 0.9544, 0.9603], ["O", 0.5711, 0.9343, 0.8111], ["Y", 0.7567, 0.5591, 0.6312], ["Y", 0.594, 0.1236, 0.6702], ["Nb", 0.339, 0.4064, 0.9149], ["O", 0.0738, 0.2695, 0.831], ["O", 0.8144, 0.5072, 0.7042], ["O", 0.9003, 0.7886, 0.8455], ["O", 0.5926, 0.491, 0.6652], ["O", 0.9389, 0.6065, 0.7768], ["O", 0.0159, 0.2479, 0.5106], ["Y", 0.0089, 0.2142, 0.7682], ["Y", 0.1481, 0.6472, 0.5371], ["O", 0.8426, 0.2294, 0.8772], ["Y", 0.0445, 0.1814, 0.8942], ["O", 0.3788, 0.7464, 0.7968], ["O", 0.6316, 0.1444, 0.9708], ["O", 0.6631, 0.6879, 0.5826], ["O", 0.437, 0.5401, 0.9067], ["Nb", 0.9429, 0.2056, 0.6521], ["O", 0.6099, 0.1423, 0.4679], ["O", 0.3868, 0.1755, 0.6373], ["O", 0.4792, 0.315, 0.9454], ["O", 0.2812, 0.4279, 0.9681], ["O", 0.2289, 0.9907, 0.6663], ["O", 0.3547, 0.084, 0.8139], ["O", 0.9436, 0.085, 0.6135], ["O", 0.1123, 0.1263, 0.9719], ["O", 0.8798, 0.377, 0.7758], ["Nb", 0.4478, 0.4182, 0.6845], ["O", 0.7789, 0.5096, 0.946], ["O", 0.5585, 0.4813, 0.5052], ["O", 0.344, 0.6758, 0.5642], ["O", 0.2511, 0.0468, 0.5729], ["O", 0.491, 0.7841, 0.9436], ["O", 0.5446, 0.2941, 0.7006], ["O", 0.1735, 0.1204, 0.7392], ["Nb", 0.0615, 0.6923, 0.6365], ["O", 0.9341, 0.5094, 0.8633], ["Y", 0.2597, 0.9098, 0.8142], ["Nb", 0.3238, 0.1461, 0.8688], ["Nb", 0.9903, 0.7711, 0.7989], ["O", 0.3702, 0.4705, 0.6304], ["O", 0.2459, 0.7244, 0.6577], ["O", 0.755, 0.296, 0.5042], ["Nb", 0.547, 0.7782, 0.7968], ["Y", 0.1804, 0.3658, 0.6255], ["O", 0.0588, 0.5936, 0.6905], ["O", 0.5253, 0.7943, 0.734], ["O", 0.385, 0.522, 0.8105], ["O", 0.9506, 0.09, 0.7062], ["O", 0.457, 0.295, 0.7799], ["O", 0.1471, 0.6241, 0.4669], ["O", 0.2465, 0.1625, 0.4834], ["Nb", 0.852, 0.8744, 0.9103], ["Y", 0.8021, 0.9822, 0.726], ["O", 0.6461, 0.1844, 0.8301], ["Y", 0.5984, 0.2171, 0.901], ["O", 0.7675, 0.6518, 0.494], ["O", 0.6341, 0.4627, 0.8565], ["O", 0.7135, 0.714, 0.6683]]}, "structure_after_r2scan": {"lattice_angstrom": [[11.336, 0.0, 0.0], [0.0, 11.336, 0.0], [0.0, 0.0, 31.477]], "sites_fractional": [["Ga", 0.9897, 0.9685, 0.468], ["Ga", 0.2876, 0.2571, 0.4417], ["Ga", 0.0206, 0.5112, 0.4547], ["Ga", 0.23, 0.7338, 0.443], ["Ga", 0.5227, 0.015, 0.4422], ["Ga", 0.7399, 0.2233, 0.4509], ["Ga", 0.4864, 0.4703, 0.4503], ["Ga", 0.7926, 0.7579, 0.4506], ["As", 0.1293, 0.3707, 0.4086], ["As", 0.3856, 0.1191, 0.3969], ["As", 0.1207, 0.8843, 0.4078], ["As", 0.3832, 0.6211, 0.4072], ["As", 0.6346, 0.3726, 0.405], ["As", 0.8876, 0.1132, 0.4131], ["As", 0.6409, 0.8666, 0.4073], ["As", 0.8875, 0.6167, 0.4046], ["Ga", 0.0002, 0.2469, 0.3634], ["Ga", 0.2471, 0.9977, 0.3592], ["Ga", 0.0033, 0.7525, 0.3607], ["Ga", 0.2498, 0.4992, 0.3615], ["Ga", 0.5076, 0.2558, 0.3581], ["Ga", 0.7567, 0.0009, 0.3624], ["Ga", 0.506, 0.7511, 0.3616], ["Ga", 0.7526, 0.5017, 0.3602], ["As", 0.125, 0.125, 0.3151], ["As", 0.375, 0.375, 0.3151], ["As", 0.125, 0.625, 0.3151], ["As", 0.375, 0.875, 0.3151], ["As", 0.625, 0.125, 0.3151], ["As", 0.875, 0.375, 0.3151], ["As", 0.625, 0.625, 0.3151], ["As", 0.875, 0.875, 0.3151], ["Ga", 0.0, 0.0, 0.2701], ["Ga", 0.25, 0.25, 0.2701], ["Ga", 0.0, 0.5, 0.2701], ["Ga", 0.25, 0.75, 0.2701], ["Ga", 0.5, 0.0, 0.2701], ["Ga", 0.75, 0.25, 0.2701], ["Ga", 0.5, 0.5, 0.2701], ["Ga", 0.75, 0.75, 0.2701], ["As", 0.125, 0.375, 0.2251], ["As", 0.375, 0.125, 0.2251], ["As", 0.125, 0.875, 0.2251], ["As", 0.375, 0.625, 0.2251], ["As", 0.625, 0.375, 0.2251], ["As", 0.875, 0.125, 0.2251], ["As", 0.625, 0.875, 0.2251], ["As", 0.875, 0.625, 0.2251], ["Ga", 0.0, 0.25, 0.1801], ["Ga", 0.25, 0.0, 0.1801], ["Ga", 0.0, 0.75, 0.1801], ["Ga", 0.25, 0.5, 0.1801], ["Ga", 0.5, 0.25, 0.1801], ["Ga", 0.75, 0.0, 0.1801], ["Ga", 0.5, 0.75, 0.1801], ["Ga", 0.75, 0.5, 0.1801], ["As", 0.125, 0.125, 0.1351], ["As", 0.375, 0.375, 0.1351], ["As", 0.125, 0.625, 0.1351], ["As", 0.375, 0.875, 0.1351], ["As", 0.625, 0.125, 0.1351], ["As", 0.875, 0.375, 0.1351], ["As", 0.625, 0.625, 0.1351], ["As", 0.875, 0.875, 0.1351], ["Ga", 0.9908, 0.0049, 0.0879], ["Ga", 0.2496, 0.2528, 0.0904], ["Ga", 0.9897, 0.5061, 0.0913], ["Ga", 0.2453, 0.7565, 0.0902], ["Ga", 0.4946, 0.0025, 0.0887], ["Ga", 0.7497, 0.2516, 0.0901], ["Ga", 0.4926, 0.504, 0.0889], ["Ga", 0.7445, 0.7584, 0.0887], ["As", 0.1129, 0.3744, 0.0503], ["As", 0.3723, 0.1323, 0.0401], ["As", 0.1134, 0.8718, 0.0408], ["As", 0.3646, 0.635, 0.0447], ["As", 0.6182, 0.3705, 0.0466], ["As", 0.8723, 0.1369, 0.0412], ["As", 0.622, 0.888, 0.0423], ["As", 0.869, 0.6306, 0.0438], ["Ga", 0.0178, 0.2505, 0.9969], ["Ga", 0.2023, 0.0399, 0.0064], ["Ga", 0.007, 0.73, 0.9937], ["Ga", 0.2076, 0.5252, 0.0098], ["Ga", 0.5187, 0.242, 0.9951], ["Ga", 0.7265, 0.0371, 0.9963], ["Ga", 0.5122, 0.7406, 0.0015], ["Ga", 0.7234, 0.513, 0.0042], ["O", 0.4222, 0.3026, 0.8655], ["O", 0.0906, 0.5957, 0.9776], ["O", 0.5261, 0.7028, 0.5075], ["O", 0.7207, 0.7484, 0.9071], ["O", 0.7305, 0.468, 0.5651], ["O", 0.111, 0.1779, 0.6568], ["O", 0.6893, 0.955, 0.6718], ["Nb", 0.6533, 0.5913, 0.532], ["Y", 0.6033, 0.6015, 0.9188], ["O", 0.4672, 0.9562, 0.6422], ["Y", 0.9444, 0.507, 0.932], ["O", 0.6559, 0.6683, 0.7862], ["Nb", 0.3917, 0.0487, 0.5945], ["O", 0.5199, 0.7085, 0.8571], ["O", 0.9686, 0.318, 0.7073], ["O", 0.0523, 0.0077, 0.5216], ["Nb", 0.96, 0.4779, 0.729], ["O", 0.1499, 0.5521, 0.6034], ["O", 0.9886, 0.323, 0.9459], ["Y", 0.7169, 0.3145, 0.7273], ["Y", 0.247, 0.6155, 0.7601], ["Nb", 0.253, 0.1329, 0.6937], ["Y", 0.079, 0.9521, 0.6076], ["Y", 0.8925, 0.3634, 0.5443], ["O", 0.3988, 0.5232, 0.7222], ["O", 0.206, 0.4883, 0.885], ["O", 0.1238, 0.6597, 0.8165], ["O", 0.9102, 0.6131, 0.6155], ["O", 0.4473, 0.8881, 0.5703], ["O", 0.4502, 0.7041, 0.6448], ["O", 0.7611, 0.2207, 0.6652], ["O", 0.2309, 0.2567, 0.9071], ["O", 0.1066, 0.4566, 0.763], ["O", 0.4041, 0.3388, 0.47], ["Y", 0.6113, 0.8205, 0.6295], ["Y", 0.551, 0.2696, 0.5145], ["Nb", 0.3268, 0.6213, 0.6185], ["Y", 0.7714, 0.5068, 0.8157], ["Nb", 0.4893, 0.4042, 0.8155], ["O", 0.6008, 0.6089, 0.9895], ["O", 0.1896, 0.0491, 0.8792], ["O", 0.9935, 0.5009, 0.5132], ["O", 0.0756, 0.7708, 0.5826], ["O", 0.9087, 0.8255, 0.7494], ["O", 0.8843, 0.8567, 0.48], ["Y", 0.3549, 0.8437, 0.6895], ["Y", 0.6035, 0.6079, 0.7201], ["O", 0.0744, 0.8929, 0.7961], ["Nb", 0.4109, 0.8104, 0.5197], ["O", 0.7028, 0.9554, 0.8757], ["O", 0.6569, 0.1167, 0.7389], ["O", 0.9229, 0.003, 0.8815], ["O", 0.4502, 0.0761, 0.9053], ["Y", 0.0768, 0.4513, 0.8331], ["Y", 0.0737, 0.9176, 0.7223], ["Nb", 0.133, 0.16, 0.5282], ["O", 0.1813, 0.2688, 0.5703], ["O", 0.9497, 0.7532, 0.9391], ["O", 0.2775, 0.3057, 0.6915], ["O", 0.9536, 0.3215, 0.6151], ["O", 0.3253, 0.8409, 0.88], ["O", 0.6161, 0.438, 0.7731], ["O", 0.2538, 0.7824, 0.5], ["O", 0.3963, 0.0549, 0.7191], ["Y", 0.5161, 0.8856, 0.894], ["O", 0.2134, 0.7871, 0.7323], ["Y", 0.5058, 0.1044, 0.7819], ["O", 0.0116, 0.8282, 0.6603], ["O", 0.4428, 0.9317, 0.4832], ["O", 0.4911, 0.1433, 0.5636], ["Y", 0.3207, 0.6545, 0.8663], ["O", 0.8537, 0.0814, 0.7947], ["Nb", 0.7854, 0.0824, 0.85], ["O", 0.8018, 0.9446, 0.9569], ["O", 0.5465, 0.9201, 0.8077], ["Y", 0.7387, 0.5424, 0.6326], ["Y", 0.567, 0.1028, 0.675], ["Nb", 0.3273, 0.4006, 0.9185], ["O", 0.0533, 0.2566, 0.8347], ["O", 0.7968, 0.49, 0.7045], ["O", 0.8914, 0.7784, 0.8468], ["O", 0.5727, 0.4724, 0.6655], ["O", 0.918, 0.5953, 0.7761], ["O", 0.007, 0.2425, 0.5088], ["Y", 0.9943, 0.2051, 0.7704], ["Y", 0.1341, 0.6399, 0.536], ["O", 0.8111, 0.2088, 0.8865], ["Y", 0.036, 0.1709, 0.8987], ["O", 0.3473, 0.7489, 0.802], ["O", 0.6342, 0.1491, 0.9686], ["O", 0.6494, 0.677, 0.5834], ["O", 0.4231, 0.5343, 0.907], ["Nb", 0.9242, 0.189, 0.6544], ["O", 0.6035, 0.1361, 0.4681], ["O", 0.3746, 0.1574, 0.6398], ["O", 0.4762, 0.319, 0.9458], ["O", 0.2775, 0.4252, 0.9719], ["O", 0.2109, 0.9758, 0.6685], ["O", 0.3451, 0.0802, 0.8206], ["O", 0.927, 0.0688, 0.6155], ["O", 0.1029, 0.1226, 0.9734], ["O", 0.8612, 0.3645, 0.7769], ["Nb", 0.4277, 0.4011, 0.6849], ["O", 0.7602, 0.487, 0.9472], ["O", 0.5522, 0.4727, 0.506], ["O", 0.3321, 0.66, 0.5619], ["O", 0.2359, 0.0351, 0.5747], ["O", 0.4925, 0.7719, 0.9457], ["O", 0.5247, 0.2788, 0.7031], ["O", 0.1584, 0.1055, 0.7416], ["Nb", 0.0439, 0.6791, 0.6356], ["O", 0.9165, 0.499, 0.8649], ["Y", 0.2412, 0.917, 0.8269], ["Nb", 0.327, 0.143, 0.8763], ["Nb", 0.9782, 0.7529, 0.8], ["O", 0.3479, 0.4541, 0.6313], ["O", 0.2279, 0.7199, 0.6504], ["O", 0.7472, 0.2885, 0.5048], ["Nb", 0.5197, 0.7632, 0.7982], ["Y", 0.1555, 0.3545, 0.6287], ["O", 0.0444, 0.5689, 0.6883], ["O", 0.4898, 0.7629, 0.7356], ["O", 0.3739, 0.5199, 0.8117], ["O", 0.9337, 0.0762, 0.7084], ["O", 0.4374, 0.2855, 0.7829], ["O", 0.1376, 0.6181, 0.4657], ["O", 0.2412, 0.1613, 0.4857], ["Nb", 0.8412, 0.858, 0.909], ["Y", 0.7859, 0.9719, 0.7302], ["O", 0.6302, 0.1566, 0.837], ["Y", 0.6134, 0.2554, 0.8992], ["O", 0.7577, 0.647, 0.4937], ["O", 0.6224, 0.4325, 0.8595], ["O", 0.6917, 0.6951, 0.6701]]}, "definitions": "The barrier for holes is the channel's valence edge less the insulator's, and that for electrons is the insulator's conduction edge less the channel's. By our own rule, the glass's valence edge passes over one filled level for every 20 anions, which in oxides usually puts it 0.2 to 0.7 eV under the highest, and with nitrogen can put it further. Its conduction edge passes over up to as many empty levels that are spread over fewer than ten atoms.", "run_times": ["r²SCAN and HSE06 on the channel's crystal in our DFT code (8 atoms): 46 s on 16 vCPUs (Intel Xeon).", "melt, quench and vibrations of the glass with PET-MAD, 6 runs (99 atoms): 999 to 1,893 s each on 4 vCPUs (AMD EPYC, Intel Xeon).", "r²SCAN relaxation of the glass in our DFT code, 6 runs (99 atoms): 93 to 601 s each on 16 vCPUs (AMD EPYC, Intel Xeon).", "levels of the glass in our DFT code, once with HSE06 and twice with dielectric-dependent PBE0, 6 runs (99 atoms): 321 to 788 s each on 16 vCPUs (AMD EPYC, Intel Xeon).", "melt and quench of the insulator on the channel with PET-MAD, 10 runs (222 atoms): 497 to 1,052 s each on 16 vCPUs (AMD EPYC, Intel Xeon).", "r²SCAN relaxation of the stack in our DFT code, 10 runs (222 atoms): 207 to 585 s each on 16 vCPUs (AMD EPYC, Intel Xeon)."]}